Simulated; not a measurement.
{"step": "Ir(Me-amd)(CO)2* + O* → Ir(CH3NC(CH3)NCH2)(CO)2* + OH*", "covered_by": "O*, 12 in the cell, or 7.4 a nm²", "abbreviations": {"Me-amd": "N,N'-dimethylacetamidinate, C4H9N2"}, "face": "Ir(111)", "about": "Part of a network of reactions for the thermal atomic layer deposition of Ir on itself. The slab was cut from the crystal at rev-vdW-DF2's lattice (a = 3.859 Å), and is 11.1 Å thick, with its lowest 67% of atoms held. In rev-vdW-DF2's tests of this slab with Cl, CO and an adatom, a finer k-mesh than the energies' moved an energy of adsorption by up to 0.02 eV (1.0%), a wider cell (where the site was the same) by 0.05 eV (2.3%), and more held layers by 0.06 eV (2.9%), where the percentages are of those energies' mean size.", "method": "Plane-wave PAW DFT in our DFT code. rev-vdW-DF2 made the structures and vibrations, from starts that learned potentials proposed, and r²SCAN+rVV10, optB88-vdW and RPBE are single points on those structures. optB88-vdW is close kin to rev-vdW-DF2, so their agreement shows little. RPBE has no dispersion, so it binds large fragments too weakly, to the slab and to each other. A star marks what is adsorbed. Energies are electronic, with no zero-point energy unless they say so. PET-MAD ran with D3 dispersion. The slab is Ir150, with its lowest 100 atoms held, in a cell of 1.61 nm² by 30 Å, with a dipole correction. Its k-mesh is 2×2 shifted for structures and 3×3 shifted for energies, which are extrapolated from a Gaussian smearing of 0.2 eV. Each energy had a search for lower electronic states. rev-vdW-DF2's also tested for a magnet, and the other methods have spin only where it found one. In a bond or a structure the slab's atoms are marked (s) and the layer's (l), and z is from the slab's highest atom under the layer alone. Atoms count as bonded within 1.22 times the sum of their covalent radii plus 0.1 Å, and hollows of different stacking aren't told apart. Wavenumbers are with the slab held still, so by the reduced mass the stretch of a bond to one of its atoms is too low, by up to about half where that atom is much the lighter. The layer is held still too, so the stretch of a heavy atom's bond to one of its light atoms can be several times too low. The layer's copies are spectators, and whatever the equation names is added to them. Every structure has that same count, which stay whole on the slab but are arranged anew, and its energy is taken against the layer alone, as its own search arranged it, which needn't be the lowest way. What is added can squeeze the spectators into the rest of a small cell, which can cost more than on a wide face at this coverage. Only a metal atom that is added, bare or in a complex, may bond to spectators, and not if one of its ligands is their like. Any other bond to one counts as another species, and so as another step. Whether such a layer would form, or last at a process's temperature, isn't tested here. Each reactant and product is at its lowest found, in a cell of its own with the whole layer. But Ir(Me-amd)(CO)2* was sought by landing the free molecule, so a lower form may lie behind a barrier. A path may pass through such a form, and the values still count from the given one.", "the_layer_alone_in_rev-vdW-DF2": {"copies_by_their_bonds": {"O to 3 Ir": 12}}, "search": "The learned potential PET-MAD began 18 scans and 40 guesses with the bonds half made, tried tops in 64 further arrangements of the spectators, and refined the lowest. DFT tried 2 of its lowest paths, and a lower one may exist. Moves between sites, of the spectators too, are taken to be faster than the step.", "known_errors": ["Against 15 barriers of small molecules on Ru, Rh, Ir and NiAl, derived from measurements (three are those of functionals that match molecular beams, one of them RPBE), the mean absolute error was 0.41 eV (46% of the mean size) in rev-vdW-DF2, 0.50 (55%) in r²SCAN+rVV10, 0.35 (39%) in optB88-vdW and 0.16 (18%) in RPBE. On average rev-vdW-DF2 put the 7 from the gas 0.56 eV (77%) too low, the 5 splittings on the surface 0.29 eV (31%) too low and the 3 recombinations 0.28 eV (22%) too high. In rev-vdW-DF2, 29 differences between them of over 0.2 eV (0.87 on average) were 58% off, and 86% had the right sign. So rev-vdW-DF2 missed our pass mark (0.2 eV and 25%, with differences under 50% off and 85% right in sign). RPBE met it. Trends between faces are barely tested. No measured case had a halogen, a precursor or a large ligand, or was on Mo or a silicide.", "In all 26 whole reactions that were checked against tabulated enthalpies (of metal halides, carbonyls and RuO₄), all four methods put the way from the gaseous precursor to the film too far uphill, by a mean 1.6 to 1.9 eV a molecule (47% to 57% of the mean size). Their spread doesn't show this error, and how it's shared among the steps is unknown.", "That check is of clean faces. Among spectators only two values were checked, water's binding among O on Ru and CO's barrier to burning among O on Rh (with 0.44 of a layer, against the measured 0.5), and the mean absolute error was 0.18 eV (20% of the mean size) in rev-vdW-DF2, 0.33 (37%) in r²SCAN+rVV10, 0.18 (21%) in optB88-vdW and 0.27 (30%) in RPBE. These are too few for a pass.", "A lower arrangement may exist. A fragment that is no step's reactant has seldom had such a start.", "Of 161 random states and tops on covered faces, a search twice as long from another seed found one lower by over 0.1 eV for 29 (18%), by 1.12 eV at most, and only a higher one for 25. It found one for 1 of the 2 that had none.", "In 14 random cases with no spin in the narrower cells, VASP's r²SCAN+rVV10 gave the saddles' heights over their two ends within 0.008 eV of this program's on average (1.0% of their mean size), and 0.04 eV at worst."], "outcome": "The top is a saddle that was converged on DFT's forces, with a negative curvature along its mode. DFT relaxations from its two sides gave the structures before and after it. Those could stop at 0.05 eV/Å, so either may be a shelf and no true minimum.", "top_above_the_reactants_eV": {"covered": {"rev-vdW-DF2": 0.97, "r²SCAN+rVV10": 1.22, "optB88-vdW": 0.97}, "clean": {"rev-vdW-DF2": 1.26, "r²SCAN+rVV10": 1.35, "optB88-vdW": 1.3, "RPBE": 1.49}}, "rise_of_the_top_from_the_clean_face_eV": {"rev-vdW-DF2": 1.53, "r²SCAN+rVV10": 1.53, "optB88-vdW": 1.5, "RPBE": 1.95, "range": "0.45 eV, 28% of their mean size (0.03 eV without RPBE)", "signs": "agree"}, "rates": {"about": "By transition-state theory, at kT/h over the highest in free energy of the top and the two sides, with no tunnelling, diffusion or count of equivalent paths. Where two fragments meet, a constant is per site, and is to be multiplied by both coverages. The adsorbate's atoms vibrate harmonically on a rigid slab, with imaginary modes and those under 50 cm⁻¹ raised to that, which understates the entropy of what is loosely bound. They leave out the layer's own vibrations and the entropy of its arrangements. The products apart have no energy here, so no rise to them is counted.", "°C": [200, 300, 400], "forward": {"rev-vdW-DF2_zero_point_change_to_the_top_eV": -0.23, "rev-vdW-DF2_prefactor_over_the_top_at_300_°C_per_s": "1.7e+14", "log10_rate_constant_per_s": {"rev-vdW-DF2": [6.2, 7.7, 8.8], "r²SCAN+rVV10": [3.5, 5.5, 6.9], "optB88-vdW": [6.2, 7.7, 8.8], "RPBE": [10.6, 11.3, 11.9], "range": [7.1, 5.8, 5.0], "range_without_RPBE": [2.7, 2.2, 1.9]}}}, "in_rev-vdW-DF2": {"apart": {"Ir(Me-amd)(CO)2*": "Ir to 1 Ir; N to 1 Ir (×2); C to 1 Ir", "O*": "O to 3 Ir"}, "along_the_path": {"before": {"eV_against_the_top_on_the_structures_mesh": -0.79, "parting_C13–H15_Å": 1.1, "forming_H15–O21_Å": 2.62, "bonded": "Ir to 3 Ir; C to 1 Ir (×2); O to 3 Ir"}, "top": {"eV_against_the_top_on_the_structures_mesh": 0.0, "parting_C13–H15_Å": 1.38, "forming_H15–O21_Å": 1.24, "bonded": "Ir to 3 Ir; C to 1 Ir (×2); O to 2 Ir"}, "after": {"eV_against_the_top_on_the_structures_mesh": -0.48, "parting_C13–H15_Å": 2.27, "forming_H15–O21_Å": 0.98, "bonded": "Ir to 3 Ir; C to 1 Ir (×2); O to 2 Ir"}}, "at_the_top": {"bonds_to_the_slab_Å": {"Ir1–Ir(s)": [2.62, 2.73, 2.73], "C17–Ir(s)": [1.99], "C19–Ir(s)": [1.98], "O21–Ir(s)": [2.07, 2.1]}, "own_bonds_Å": {"Ir1–N6": 2.06, "C2–N6": 1.45, "N6–C7": 1.33, "C7–C8": 1.48, "Ir1–N12": 2.08, "C7–N12": 1.36, "N12–C13": 1.38, "C13–H15": 1.38, "Ir1–C17": 2.04, "C17–O18": 1.18, "Ir1–C19": 2.06, "C19–O20": 1.18, "H15–O21": 1.24}, "bader_charge_e": -0.22, "bader_charges_e": {"Ir1": 0.7, "C2": 0.35, "N6": -1.09, "C7": 1.01, "C8": 0.02, "N12": -1.1, "C13": 0.3, "C17": 0.83, "O18": -1.05, "C19": 0.82, "O20": -1.06, "O21": -0.79}, "work_function_eV": {"the_layer_alone": 6.26, "with_it": 5.04}, "wavenumbers_cm-1": "1415i 62 68 77 82 82 90 104 117 124 135 162 188 226 234 242 257 273 315 332 360 377 396 425 426 463 482 502 509 554 558 581 601 799 913 1000 1034 1062 1084 1128 1146 1219 1251 1273 1351 1365 1402 1413 1421 1430 1434 1440 1536 1819 1828 2921 2944 2962 2989 2999 3062 3066 3072", "to_the_nearest_spectators_Å": ["H16–O(l) 2.16", "H4–O(l) 2.52", "O21–O(l) 2.94"], "structure_Å": "Ir1 0.00 0.00 2.18; C2 2.52 1.39 3.74; H3 2.84 1.34 4.80; H4 2.03 2.35 3.57; H5 3.41 1.35 3.10; N6 1.61 0.32 3.43; C7 1.75 -0.95 3.79; C8 2.88 -1.58 4.50; H9 3.61 -0.84 4.84; H10 3.39 -2.28 3.81; H11 2.53 -2.17 5.37; N12 0.67 -1.62 3.29; C13 0.46 -2.98 3.37; H14 0.87 -3.45 4.28; H15 1.19 -3.63 2.41; H16 -0.55 -3.30 3.10; C17 -1.92 -0.68 2.06; O18 -2.67 -0.96 2.93; C19 -0.41 2.01 2.06; O20 -0.56 2.79 2.93; O21 1.96 -4.22 1.63; Ir(s) -1.65 -0.63 0.09; Ir(s) 1.07 -0.60 -0.13; Ir(s) -0.28 1.76 0.10; Ir(s) 1.22 -5.34 0.01; Ir(s) 2.45 -3.09 -0.04; O(l) -1.58 -3.73 1.25; O(l) 2.45 3.25 1.25; O(l) -0.21 -6.16 1.20"}}, "notes": ["Some of the clean face's values are from a cell of another width."], "run_times": ["a search for a fragment's layers with the learned potential PET-MAD (179 atoms): 2,130 s on 16 vCPUs (AMD EPYC).", "anneals by molecular dynamics, and relaxations with a learned potential, and not DFT (162 atoms): 146 s on one shared H100.", "relaxations with a learned potential, and not DFT (162 atoms): 1 s on one shared H100.", "rev-vdW-DF2 relaxation of a slab in our DFT code, 4 runs (162 atoms): 179 to 242 s each on 16 vCPUs (AMD EPYC).", "a run of our DFT code that needed more memory, 3 runs (162 to 183 atoms): 199 to 470 s each on 16 vCPUs (AMD EPYC, Intel Xeon).", "rev-vdW-DF2 single point on a slab in our DFT code, with a search for lower electronic states, 3 runs (162 to 183 atoms): 805 to 1,369 s each on 32 vCPUs (AMD EPYC, Intel Xeon).", "a search for a fragment's poses with the learned potential PET-MAD (170 atoms): 3,272 s on 16 vCPUs (AMD EPYC).", "a search for a step's saddles with the learned potential PET-MAD, 2 runs (171 to 183 atoms): 1,671 to 3,344 s each on 16 vCPUs (Intel Xeon).", "a search for a fragment's poses among spectators with the learned potential PET-MAD (182 atoms): 1,852 s on 16 vCPUs (Intel Xeon).", "rev-vdW-DF2 search for a saddle and its ends in our DFT code, with the learned potential PET-MAD choosing the steps (183 atoms): 5,411 s on 16 vCPUs (Intel Xeon).", "r²SCAN+rVV10 single point on a slab in our DFT code, with a search for lower electronic states, 2 runs (162 to 183 atoms): 582 to 1,146 s each on 16 vCPUs (AMD EPYC, Intel Xeon).", "optB88-vdW single point on a slab in our DFT code, with a search for lower electronic states, 2 runs (162 to 183 atoms): 292 to 315 s each on 16 vCPUs (AMD EPYC).", "RPBE single point on a slab in our DFT code, with a search for lower electronic states, 2 runs (162 to 183 atoms): 204 to 215 s each on 16 vCPUs (AMD EPYC, Intel Xeon).", "rev-vdW-DF2 single point on a slab in our DFT code, with a search for lower electronic states (162 atoms): 308 s on 16 vCPUs (Intel Xeon).", "rev-vdW-DF2 force constants of an adsorbate by finite differences in our DFT code, 4 runs (183 atoms): 1,850 to 7,313 s each on 16 vCPUs (AMD EPYC, Intel Xeon)."]}